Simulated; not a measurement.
{"formula": "Al7BN8", "space_group": "Cm", "property": "a dopant's or impurity's charge states, levels and formation energy", "of": {"defect": "Pd on Al's site", "site": ["Al", "4b", 0.3422, 0.2447, 0.1726]}, "series": ["Guests on Al's site in Al7BN8 (Cm)", "Pd on Al's site in different crystals"], "results": {"r²SCAN": {"method": {"name": "r²SCAN supercell at one k-point, searched from several starting structures in PBEsol, corrected for its size, and set against HSE06's band edges, with the energies of the states that are stable or nearly so from a larger supercell of 240 atoms", "program": "VASP 6.6.1 for the supercells and the alignment of the band edges, and our DFT code for the host's permittivities, gap in HSE06 and competing phases, with our own scripts for the search, the relaxations and the size correction", "known_error": "As it's run here, against 33 measured levels of 4d and 5d metals on a site (21 in Si or Ge), this method was 0.18 eV off on average, or 14% of the gap (35% at worst), and mostly too high, where guessing mid-gap is 26% off. Any that it didn't find in the gap (5) count as at its edge. That passed our mark. The tests of the method as it's run here weren't blind: the calculation, and our rules for which values count, were refined after results on those cases had been seen, though nothing was fitted to them. Formation energies were checked only for 8 interstitial 3d metals in Si, and were 0.43 eV (16%) from measured ones on average, and mostly too low.", "formation_energies": "They are VASP's, all lowered by 0.06 eV, which is our DFT code's difference from it on single points at a charge of −1, each with its own elements. That is because VASP's PAW files here are lighter."}, "values": {"host_band_gap_in_HSE06_eV": 5.08, "stable_charges": [3, 2, 1, 0, -1, -2, -3], "transition_levels": [{"charges": "+3/+2", "above_valence_band_eV": 0.99, "below_conduction_band_eV": 4.1}, {"charges": "+2/+1", "above_valence_band_eV": 1.21, "below_conduction_band_eV": 3.88}, {"charges": "+1/0", "above_valence_band_eV": 1.43, "below_conduction_band_eV": 3.66}, {"charges": "0/-1", "above_valence_band_eV": 2.51, "below_conduction_band_eV": 2.57}, {"charges": "-1/-2", "above_valence_band_eV": 3.15, "below_conduction_band_eV": 1.93}, {"charges": "-2/-3", "above_valence_band_eV": 3.74, "below_conduction_band_eV": 1.34}], "formation_energy_with_fermi_level_at_valence_band_top_eV": {"+5": 1.8, "+4": 1.15, "+3": 1.0, "+2": 1.99, "0": 4.62, "-1": 7.13, "-2": 10.29, "-3": 14.03}, "formation_energy_with_fermi_level_in_mid_gap_eV": 4.59, "growth_for_these_energies": {"favours_the_defect": "most", "chemical_potentials_from_elements_at_0_K_eV": {"Pd": -0.13, "Al": -2.23}, "in_equilibrium_with": ["the phases into which the crystal would decompose, in its place", "N₂ gas at 1000 K and 1 bar", "solid Pd₅Al₂ (structure by analogy)", "solid AlN from the Materials Project"]}, "unpaired_electrons": {"+3": 0, "+2": 1, "+1": 0, "0": 1, "-1": null, "-2": 1, "-3": 0}, "capture_of_a_carrier": {"charge_before": 0, "captures": "electron", "zero_phonon_line_eV": 2.57, "relaxation_energy_eV": 0.66, "mean_phonon_energy_meV": 82, "huang_rhys_factor": 8.0, "classical_barrier_to_nonradiative_capture_eV": 1.39, "emission_peak_if_radiative_eV": 1.91, "emission_width_at_300_K_eV": 0.57}}, "bader_charges": {"method": "Bader's partition of r²SCAN's density in our DFT code, on VASP's structures and spins, in units of e. They are usually much smaller than formal charges.", "by_the_cell's_charge": {"+3": {"guest": 0.89, "atom_that_it_replaces": 2.5, "nearest_neighbours": [{"element": "N", "count": 5, "mean_charge": -1.88, "in_the_perfect_crystal": -2.44}]}, "+2": {"atom_that_it_replaces": 2.5, "nearest_neighbours": [{"element": "N", "count": 5, "mean_charge": -1.97, "in_the_perfect_crystal": -2.44}]}, "+1": {"guest": 0.83, "atom_that_it_replaces": 2.5, "nearest_neighbours": [{"element": "N", "count": 4, "mean_charge": -1.94, "in_the_perfect_crystal": -2.45}]}, "0": {"guest": 0.64, "atom_that_it_replaces": 2.5, "nearest_neighbours": [{"element": "N", "count": 4, "mean_charge": -2.06, "in_the_perfect_crystal": -2.45}]}, "−1": {"guest": 0.43, "atom_that_it_replaces": 2.5, "nearest_neighbours": [{"element": "N", "count": 4, "mean_charge": -2.17, "in_the_perfect_crystal": -2.45}]}, "−2": {"guest": 0.02, "atom_that_it_replaces": 2.5, "nearest_neighbours": [{"element": "N", "count": 4, "mean_charge": -2.25, "in_the_perfect_crystal": -2.45}]}, "−3": {"guest": -0.49, "atom_that_it_replaces": 2.5, "nearest_neighbours": [{"element": "Al", "count": 2, "mean_charge": 2.49, "in_the_perfect_crystal": 2.5}, {"element": "N", "count": 3, "mean_charge": -2.26, "in_the_perfect_crystal": -2.44}]}}}, "second_code": {"method": "Our DFT code repeated the stable states in r²SCAN as single points on VASP's structures and spins, with its own PAW files and its own energies of the elements. It then searched each for a lower electronic state, with the spin free and the atoms held. The structures, the band edges, any change in a larger supercell and any hydrogen-like estimate are taken from the first calculation, so those aren't checked.", "levels_above_valence_band": {"(+3/+2)": {"VASP_eV": 0.99, "dft_eV": 0.96, "difference_as_percent_of_the_gap": -0.5}, "(+2/+1)": {"VASP_eV": 1.21, "dft_eV": 1.22, "difference_as_percent_of_the_gap": 0.2}, "(+1/0)": {"VASP_eV": 1.43, "dft_eV": 1.42, "difference_as_percent_of_the_gap": -0.2}, "(0/−1)": {"VASP_eV": 2.51, "dft_eV": 2.5, "difference_as_percent_of_the_gap": -0.4}, "(−1/−2)": {"VASP_eV": 3.15, "dft_eV": 3.14, "difference_as_percent_of_the_gap": -0.3}, "(−2/−3)": {"VASP_eV": 3.74, "dft_eV": 3.73, "difference_as_percent_of_the_gap": -0.2}}, "formation_energy_from_the_elements_in_mid_gap": {"VASP_eV": 6.74, "dft_eV": 6.69, "difference_as_percent": -0.8}, "search_by_charge": {"+3": "It found no state more than 0.05 eV lower.", "+2": "It found no state more than 0.05 eV lower.", "+1": "It found no state more than 0.05 eV lower.", "0": "It found no state more than 0.05 eV lower.", "−1": "It found no state more than 0.05 eV lower.", "−2": "It found no state more than 0.05 eV lower.", "−3": "It found no state more than 0.05 eV lower."}}, "g0w0": {"method": "Our DFT code ran G₀W₀ from r²SCAN, without spin–orbit coupling, on the host's own cell, with a k-mesh of 3×3×3, and on the defect's closed shells, with the supercell's 96 sites and one k-point. A closed shell's quasiparticle gives the level with the atoms held, and our own code corrects that for the cell's size, taking its charge as a point. VASP's energy of the relaxation that follows is added where an electron leaves, and subtracted where one arrives. A level that takes several electrons at once is the mean of its steps. These levels weren't converged in the cell's size or checked against measurements, and a d or f level can depend strongly on the functional from which G₀W₀ starts.", "host's_gap_eV": 5.84, "levels": {"(+3/+2)": {"r²SCAN's_level_as_percent_of_HSE06's_gap": 19, "G₀W₀'s_level_above_its_valence_band_eV": 1.07, "as_percent_of_its_gap": 18, "steps": [{"from_charge": 3, "to_charge": 2, "G₀W₀'s_level_with_the_atoms_held_eV": 1.7, "r²SCAN's_relaxation_energy_eV": 0.64, "change_in_a_larger_supercell_eV": 0.01}]}, "(+2/+1)": {"r²SCAN's_level_as_percent_of_HSE06's_gap": 24, "G₀W₀'s_level_above_its_valence_band_eV": 1.31, "as_percent_of_its_gap": 22, "steps": [{"from_charge": 1, "to_charge": 2, "G₀W₀'s_level_with_the_atoms_held_eV": 0.27, "r²SCAN's_relaxation_energy_eV": 0.89, "change_in_a_larger_supercell_eV": 0.15}]}, "(+1/0)": {"r²SCAN's_level_as_percent_of_HSE06's_gap": 28, "G₀W₀'s_level_above_its_valence_band_eV": 1.53, "as_percent_of_its_gap": 26, "steps": [{"from_charge": 1, "to_charge": 0, "G₀W₀'s_level_with_the_atoms_held_eV": 2.13, "r²SCAN's_relaxation_energy_eV": 0.6, "change_in_a_larger_supercell_eV": 0.01}]}, "(−2/−3)": {"r²SCAN's_level_as_percent_of_HSE06's_gap": 74, "G₀W₀'s_level_above_its_valence_band_eV": 3.95, "as_percent_of_its_gap": 68, "steps": [{"from_charge": -3, "to_charge": -2, "G₀W₀'s_level_with_the_atoms_held_eV": 3.26, "change_in_a_larger_supercell_eV": -0.04}]}}}}, "HSE06": {"method": {"name": "HSE06 supercell at one k-point, with the atoms relaxed from where r²SCAN left them after a search in PBEsol, and corrected for its size, with r²SCAN's changes of energy in a larger supercell of 240 atoms", "program": "Our DFT code, after the semilocal runs in VASP 6.6.1, with our own scripts for the search, the relaxations and the size correction", "known_error": "As it's run here, against 33 measured levels of 4d and 5d metals on a site (21 in Si or Ge), this method was 0.12 eV off on average, or 10% of the gap (32% at worst), and mostly too high, where guessing mid-gap is 26% off. Any that it didn't find in the gap (6) count as at its edge. That passed our mark. The tests of the method as it's run here weren't blind: the calculation, and our rules for which values count, were refined after results on those cases had been seen, though nothing was fitted to them."}, "values": {"host_band_gap_eV": 5.04, "stable_charges": [3, 2, 0, -1, -2, -3], "transition_levels": [{"charges": "+3/+2", "above_valence_band_eV": 0.7, "below_conduction_band_eV": 4.35}, {"charges": "+2/0", "above_valence_band_eV": 1.28, "below_conduction_band_eV": 3.76}, {"charges": "0/-1", "above_valence_band_eV": 2.26, "below_conduction_band_eV": 2.78}, {"charges": "-1/-2", "above_valence_band_eV": 2.98, "below_conduction_band_eV": 2.07}, {"charges": "-2/-3", "above_valence_band_eV": 3.62, "below_conduction_band_eV": 1.42}], "capture_of_a_carrier": {"charge_before": 0, "captures": "electron", "zero_phonon_line_eV": 2.78, "relaxation_energy_eV": 0.73, "mean_phonon_energy_meV": 82, "huang_rhys_factor": 9.0, "classical_barrier_to_nonradiative_capture_eV": 1.43, "emission_peak_if_radiative_eV": 2.05, "emission_width_at_300_K_eV": 0.6}}}, "DD-RSH-CAM": {"method": {"name": "DD-RSH-CAM supercell at one k-point, with the atoms relaxed from where r²SCAN left them after a search in PBEsol, and from its own state with a further hole, and corrected for its size, with r²SCAN's changes of energy in a larger supercell of 240 atoms", "program": "Our DFT code, after the semilocal runs in VASP 6.6.1, with our own scripts for the search, the relaxations and the size correction", "known_error": "As it's run here, against 31 measured levels of 4d and 5d metals on a site (21 in Si or Ge), this method was 0.17 eV off on average, or 13% of the gap (32% at worst), and mostly too high, where guessing mid-gap is 25% off. Any that it didn't find in the gap (6) count as at its edge. That passed our mark. It gave no value for 2 more. The tests of the method as it's run here weren't blind: the calculation, and our rules for which values count, were refined after results on those cases had been seen, though nothing was fitted to them."}, "values": {"host_band_gap_eV": 5.89, "stable_charges": [4, 3, 2, 0, -1, -2, -3], "transition_levels": [{"charges": "+4/+3", "above_valence_band_eV": 0.39, "below_conduction_band_eV": 5.51}, {"charges": "+3/+2", "above_valence_band_eV": 1.04, "below_conduction_band_eV": 4.86}, {"charges": "+2/0", "above_valence_band_eV": 2.0, "below_conduction_band_eV": 3.89}, {"charges": "0/-1", "above_valence_band_eV": 2.59, "below_conduction_band_eV": 3.31}, {"charges": "-1/-2", "above_valence_band_eV": 3.62, "below_conduction_band_eV": 2.27}, {"charges": "-2/-3", "above_valence_band_eV": 4.31, "below_conduction_band_eV": 1.59}], "capture_of_a_carrier": {"charge_before": 0, "captures": "electron", "zero_phonon_line_eV": 3.31, "relaxation_energy_eV": 0.79, "mean_phonon_energy_meV": 82, "huang_rhys_factor": 9.5, "classical_barrier_to_nonradiative_capture_eV": 2.02, "emission_peak_if_radiative_eV": 2.52, "emission_width_at_300_K_eV": 0.62}}}}, "formation_energy_from_the_elements_in_mid_gap": {"about": "The guest comes from its element at 0 K, and any atom that it replaces returns to its own, so no compound limits their chemical potentials. The Fermi level is in the middle of HSE06's gap, and each method has its own lowest charge there. The elements have r²SCAN's structures and magnetic orders in each method, but for weak moments and moves worth under 0.05 eV, and any change that r²SCAN found in a larger supercell is added in each, unless the notes on HSE06 say otherwise. Unless it's noted otherwise, the r²SCAN and rev-vdW-DF2 values are VASP's, shifted by our DFT code's difference from it on single points in r²SCAN. The HSE06 value comes from the same code and supercells as its levels, with no dispersion forces. The rev-vdW-DF2 value comes from single points in VASP on r²SCAN's structures and spins, at each charge within 0.5 eV of the lowest in r²SCAN. HSE06's and rev-vdW-DF2's formation energies haven't been checked against measurements. The charge in mid-gap is −1 in r²SCAN, −1 in HSE06, 0 in rev-vdW-DF2. HSE06's value rests on elemental Pd, and a hybrid is poorly suited to a metal with partly filled d bands.", "r²SCAN": {"program": "VASP, shifted towards our DFT code", "charge": -1, "energy_eV": 6.69}, "HSE06": {"program": "our DFT code", "charge": -1, "energy_eV": 6.37, "by_charge_with_fermi_level_at_valence_band_top_eV": {"+3": 3.37, "+2": 4.06, "0": 6.63, "−1": 8.89, "−2": 11.87, "−3": 15.49}}, "rev-vdW-DF2": {"program": "VASP, shifted towards our DFT code", "charge": 0, "energy_eV": 6.45}, "agreement": {"on_the_sign": "they agree", "spread_eV": 0.32, "spread_as_percent_of_the_mean_size": 5}}, "explaining_quantities": {"about": "These are for the first supercell, and the charges that came out stable, except those whose energy is only an estimate. Each functional relaxes from the last one's structure, and stops once it's predicted to gain under 8 meV more (16 in r²SCAN, after its first step), so distances may be a few hundredths of an Å off its own minimum, or still the last one's. One k-point can split bonds that should be equal, by as much as 6% for a soft centre in a narrow gap, and so a splitting of that size doesn't show a real distortion. A guest's move off its site may be false too. Orbitals are Kohn–Sham ones at the supercell's one k-point, which misses the band edges, and count from that functional's own valence-band top with no correction for the cell's charge, so they aren't transition levels. The nearest atoms needn't all be bonded.", "host_band_edges_on_r²SCAN's_structure_with_the_mean_potentials_aligned": {"r²SCAN": {"valence_band_top_eV": 0.0, "conduction_band_bottom_eV": 4.35}, "HSE06": {"valence_band_top_eV": -0.65, "conduction_band_bottom_eV": 4.43}}, "host_static_permittivity_in_r²SCAN_principal_values": [8.9, 9.5, 9.6], "r²SCAN": {"moments_and_shares": "within VASP's atomic spheres", "nearest_atoms_of_the_replaced_atom_Å": {"N": [1.85, 1.88, 1.93, 1.93]}, "by_charge": {"+3": {"nearest_atoms_Å": {"N": [2.05, 2.08, 2.09, 2.26, 2.41]}, "guest_off_its_site_Å": 0.33, "largest_move_of_a_host_atom_Å": 1.2, "the_cell's_moment_μB": 0, "highest_filled_orbital": {"eV": 0.13, "percent_on_the_guest": 14}, "lowest_empty_orbital": {"eV": 1.32, "percent_on_the_guest": 50}}, "+2": {"nearest_atoms_Å": {"N": [2.1, 2.13, 2.2, 2.2, 2.48]}, "guest_off_its_site_Å": 0.36, "largest_move_of_a_host_atom_Å": 1.18, "the_cell's_moment_μB": 1, "moment_on_the_guest_μB": 0.46, "highest_filled_orbital": {"eV": 1.19, "percent_on_the_guest": 47}, "lowest_empty_orbital": {"eV": 2.16, "percent_on_the_guest": 57}}, "+1": {"nearest_atoms_Å": {"N": [2.03, 2.04, 2.07, 2.07]}, "guest_off_its_site_Å": 0.29, "largest_move_of_a_host_atom_Å": 0.28, "the_cell's_moment_μB": 0, "highest_filled_orbital": {"eV": 0.37, "percent_on_the_guest": 38}, "lowest_empty_orbital": {"eV": 1.06, "percent_on_the_guest": 47}}, "0": {"nearest_atoms_Å": {"N": [2.06, 2.07, 2.1, 2.19]}, "guest_off_its_site_Å": 0.34, "largest_move_of_a_host_atom_Å": 0.3, "the_cell's_moment_μB": 1, "moment_on_the_guest_μB": 0.37, "highest_filled_orbital": {"eV": 0.84, "percent_on_the_guest": 44}, "lowest_empty_orbital": {"eV": 1.82, "percent_on_the_guest": 51}}, "-1": {"is_settled": false, "nearest_atoms_Å": {"N": [2.1, 2.11, 2.18, 2.21]}, "guest_off_its_site_Å": 0.32, "largest_move_of_a_host_atom_Å": 0.33, "the_cell's_moment_μB": 2, "moment_on_the_guest_μB": 0.89, "highest_filled_orbital": {"eV": 1.56, "percent_on_the_guest": 49}, "lowest_empty_orbital": {"eV": 2.24, "percent_on_the_guest": 57}}, "-2": {"nearest_atoms_Å": {"N": [2.09, 2.1, 2.27, 2.41], "Al": [2.6]}, "guest_off_its_site_Å": 0.51, "largest_move_of_a_host_atom_Å": 0.36, "the_cell's_moment_μB": 1, "moment_on_the_guest_μB": 0.46, "highest_filled_orbital": {"eV": 1.83, "percent_on_the_guest": 48}, "lowest_empty_orbital": {"eV": 2.64, "percent_on_the_guest": 60}}, "-3": {"nearest_atoms_Å": {"N": [2.1, 2.1, 2.44, 2.61], "Al": [2.51, 2.55, 2.6]}, "guest_off_its_site_Å": 0.63, "largest_move_of_a_host_atom_Å": 0.42, "the_cell's_moment_μB": 0, "highest_filled_orbital": {"eV": 1.99, "percent_on_the_guest": 49}, "lowest_empty_orbital": {"eV": 5.12, "percent_on_the_guest": 10}}}}, "HSE06": {"moments_and_shares": "Hirshfeld's and Voronoi's, in our DFT code", "nearest_atoms_of_the_replaced_atom_Å": {"N": [1.85, 1.88, 1.93, 1.93]}, "by_charge": {"+3": {"nearest_atoms_Å": {"N": [2.02, 2.04, 2.06, 2.24, 2.38]}, "guest_off_its_site_Å": 0.33, "largest_move_of_a_host_atom_Å": 1.19, "the_cell's_moment_μB": 0, "highest_filled_orbital": {"eV": 0.12, "percent_on_the_guest": 5}, "lowest_empty_orbital": {"eV": 2.27, "percent_on_the_guest": 39}}, "+2": {"nearest_atoms_Å": {"N": [2.07, 2.1, 2.16, 2.2, 2.46]}, "guest_off_its_site_Å": 0.34, "largest_move_of_a_host_atom_Å": 1.18, "the_cell's_moment_μB": 1, "moment_on_the_guest_μB": 0.47, "highest_filled_orbital": {"eV": 1.06, "percent_on_the_guest": 31}, "lowest_empty_orbital": {"eV": 3.08, "percent_on_the_guest": 44}}, "0": {"nearest_atoms_Å": {"N": [2.03, 2.04, 2.07, 2.16]}, "guest_off_its_site_Å": 0.33, "largest_move_of_a_host_atom_Å": 0.27, "the_cell's_moment_μB": 1, "moment_on_the_guest_μB": 0.39, "highest_filled_orbital": {"eV": 0.77, "percent_on_the_guest": 29}, "lowest_empty_orbital": {"eV": 2.69, "percent_on_the_guest": 36}}, "-1": {"nearest_atoms_Å": {"N": [2.1, 2.11, 2.14, 2.18]}, "guest_off_its_site_Å": 0.27, "largest_move_of_a_host_atom_Å": 0.31, "the_cell's_moment_μB": 2, "moment_on_the_guest_μB": 0.99, "highest_filled_orbital": {"eV": 1.48, "percent_on_the_guest": 32}, "lowest_empty_orbital": {"eV": 3.21, "percent_on_the_guest": 44}}, "-2": {"nearest_atoms_Å": {"N": [2.09, 2.09, 2.24, 2.38]}, "guest_off_its_site_Å": 0.47, "largest_move_of_a_host_atom_Å": 0.35, "the_cell's_moment_μB": 1, "moment_on_the_guest_μB": 0.52, "highest_filled_orbital": {"eV": 1.91, "percent_on_the_guest": 32}, "lowest_empty_orbital": {"eV": 3.7, "percent_on_the_guest": 46}}, "-3": {"nearest_atoms_Å": {"N": [2.08, 2.09, 2.43, 2.6], "Al": [2.53, 2.56]}, "guest_off_its_site_Å": 0.61, "largest_move_of_a_host_atom_Å": 0.42, "the_cell's_moment_μB": 0, "highest_filled_orbital": {"eV": 2.13, "percent_on_the_guest": 33}, "lowest_empty_orbital": {"eV": 5.82, "percent_on_the_guest": 2}}}}, "DD-RSH-CAM": {"moments_and_shares": "Hirshfeld's and Voronoi's, in our DFT code", "nearest_atoms_of_the_replaced_atom_Å": {"N": [1.85, 1.88, 1.93, 1.93]}, "by_charge": {"+4": {"nearest_atoms_Å": {"N": [1.99, 2.03, 2.07, 2.34]}, "guest_off_its_site_Å": 0.36, "largest_move_of_a_host_atom_Å": 1.46, "the_cell's_moment_μB": 1, "moment_on_the_guest_μB": -0.1, "highest_filled_orbital": {"eV": -0.15, "percent_on_the_guest": 2}, "lowest_empty_orbital": {"eV": 2.77, "percent_on_the_guest": 20}}, "+3": {"nearest_atoms_Å": {"N": [2.02, 2.03, 2.06, 2.25, 2.4]}, "guest_off_its_site_Å": 0.3, "largest_move_of_a_host_atom_Å": 1.2, "the_cell's_moment_μB": 0, "highest_filled_orbital": {"eV": 0.14, "percent_on_the_guest": 4}, "lowest_empty_orbital": {"eV": 3.19, "percent_on_the_guest": 39}}, "+2": {"nearest_atoms_Å": {"N": [2.05, 2.09, 2.17, 2.21, 2.46]}, "guest_off_its_site_Å": 0.33, "largest_move_of_a_host_atom_Å": 1.19, "the_cell's_moment_μB": 1, "moment_on_the_guest_μB": 0.52, "highest_filled_orbital": {"eV": 0.89, "percent_on_the_guest": 25}, "lowest_empty_orbital": {"eV": 4.2, "percent_on_the_guest": 45}}, "0": {"nearest_atoms_Å": {"N": [2.03, 2.04, 2.07, 2.17]}, "guest_off_its_site_Å": 0.33, "largest_move_of_a_host_atom_Å": 0.27, "the_cell's_moment_μB": 1, "moment_on_the_guest_μB": 0.41, "highest_filled_orbital": {"eV": 0.62, "percent_on_the_guest": 25}, "lowest_empty_orbital": {"eV": 3.75, "percent_on_the_guest": 35}}, "-1": {"nearest_atoms_Å": {"N": [2.12, 2.12, 2.13, 2.17]}, "guest_off_its_site_Å": 0.22, "largest_move_of_a_host_atom_Å": 0.31, "the_cell's_moment_μB": 2, "moment_on_the_guest_μB": 1.15, "highest_filled_orbital": {"eV": 1.28, "percent_on_the_guest": 26}, "lowest_empty_orbital": {"eV": 4.42, "percent_on_the_guest": 46}}, "-2": {"nearest_atoms_Å": {"N": [2.1, 2.11, 2.24, 2.39]}, "guest_off_its_site_Å": 0.44, "largest_move_of_a_host_atom_Å": 0.36, "the_cell's_moment_μB": 1, "moment_on_the_guest_μB": 0.64, "highest_filled_orbital": {"eV": 1.9, "percent_on_the_guest": 30}, "lowest_empty_orbital": {"eV": 5.08, "percent_on_the_guest": 48}}, "-3": {"nearest_atoms_Å": {"N": [2.08, 2.08, 2.46], "Al": [2.53, 2.56]}, "guest_off_its_site_Å": 0.63, "largest_move_of_a_host_atom_Å": 0.44, "the_cell's_moment_μB": 0, "highest_filled_orbital": {"eV": 2.29, "percent_on_the_guest": 34}, "lowest_empty_orbital": {"eV": 6.73, "percent_on_the_guest": 2}}}}}, "structure": {"host": {"relaxed_in": "r²SCAN", "relaxed_by": "our DFT code", "cell": {"a": 9.766, "b": 6.092, "c": 7.183, "beta": 132.7}, "sites": [["Al", "2a", 0, 0, 0], ["Al", "2a", 0.0951, 0, 0.6771], ["Al", "2a", 0.5158, 0, 0.004], ["Al", "4b", 0.2637, 0.2519, 0.5113], ["Al", "4b", 0.3422, 0.2447, 0.1726], ["B", "2a", 0.5887, 0, 0.6741], ["N", "2a", 0.3234, 0, 0.0039], ["N", "2a", 0.4203, 0, 0.671], ["N", "2a", 0.7938, 0, 0.9766], ["N", "2a", 0.9055, 0, 0.6749], ["N", "4b", 0.0727, 0.2707, 0.5221], ["N", "4b", 0.1504, 0.2458, 0.1743]], "starting_structure": "an ordered model of a disordered alloy, made by putting other elements into a structure from the Materials Project or the Crystallography Open Database and relaxing it with the learned potential PET-OMat"}, "defect_in_r²SCAN": {"supercell_vectors_Å": [[9.766, 0.0, 0.005], [4.883, -9.137, 0.003], [-0.018, 0.0, -10.558]], "the_16_nearest_atoms_from_the_guest_by_charge_Å": {"+3": [["N", 0.45, -1.68, -1.08], ["N", -2.06, -0.14, -0.25], ["N", 0.36, 1.41, -1.5], ["N", -0.57, -0.86, 2.01], ["N", 0.53, 2.03, 1.19], ["Al", -0.33, 1.08, 2.47], ["Al", -0.17, 2.81, -0.33], ["N", 2.82, -0.1, -0.24], ["Al", 2.25, 1.4, -1.18], ["Al", 2.34, -1.67, -1.11], ["Al", -2.49, 1.41, -1.18], ["Al", -0.18, -3.16, -0.17], ["Al", -2.81, -0.07, 1.48], ["B", -0.19, 1.33, -2.96], ["Al", -0.16, -1.65, -2.83], ["B", 0.14, -1.99, 2.62]], "+2": [["N", 0.4, 1.38, -1.53], ["N", 0.53, -1.72, -1.13], ["N", -2.17, -0.16, -0.29], ["N", -0.53, -0.87, 1.95], ["N", 0.57, 2.09, 1.2], ["Al", -0.29, 1.07, 2.42], ["Al", -0.12, 2.78, -0.37], ["Al", 2.28, 1.36, -1.21], ["N", 2.94, -0.13, -0.31], ["Al", -2.48, 1.38, -1.22], ["Al", -2.78, -0.09, 1.44], ["Al", 2.39, -1.68, -1.15], ["Al", -0.13, -3.17, -0.24], ["B", -0.16, 1.31, -2.99], ["B", 0.17, -2.0, 2.57], ["Al", -0.11, -1.67, -2.86]], "+1": [["N", 0.44, -1.69, -1.02], ["N", 0.34, -0.41, 1.97], ["N", 0.27, 1.53, -1.36], ["N", -2.06, -0.11, -0.08], ["N", 2.67, -0.07, -0.07], ["Al", 2.17, 1.45, -1.07], ["Al", 2.27, -0.17, 1.76], ["Al", -0.22, 1.39, 2.6], ["Al", -0.24, 2.99, -0.13], ["Al", 2.34, -1.65, -1.0], ["Al", -2.56, 1.43, -1.03], ["Al", -2.62, -0.14, 1.73], ["Al", -0.25, -3.14, -0.04], ["B", -0.26, -1.71, 2.65], ["Al", -0.24, -1.6, -2.75], ["B", -0.27, 1.46, -2.83]], "0": [["N", 0.36, -0.47, 1.97], ["N", 0.29, 1.49, -1.4], ["N", -2.09, -0.17, -0.11], ["N", 0.5, -1.83, -1.09], ["N", 2.71, -0.15, -0.11], ["Al", 2.18, 1.37, -1.11], ["Al", 2.27, -0.25, 1.72], ["Al", -0.2, 1.3, 2.54], ["Al", -0.21, 2.9, -0.17], ["Al", -2.55, 1.35, -1.06], ["Al", 2.34, -1.74, -1.04], ["Al", -2.6, -0.21, 1.68], ["B", -0.23, -1.77, 2.6], ["B", -0.24, 1.39, -2.85], ["Al", -0.2, -3.2, -0.1], ["Al", -0.2, -1.69, -2.77]], "-1, not settled": [["N", 0.46, -0.47, 2.0], ["N", 0.38, 1.51, -1.43], ["N", 0.56, -1.81, -1.08], ["N", -2.19, -0.24, -0.14], ["Al", 2.24, 1.31, -1.09], ["Al", -0.13, 1.27, 2.52], ["Al", -0.14, 2.86, -0.18], ["Al", 2.33, -0.27, 1.67], ["N", 2.87, -0.19, -0.13], ["Al", -2.5, 1.31, -1.06], ["Al", -2.55, -0.23, 1.65], ["B", -0.15, -1.77, 2.59], ["Al", 2.4, -1.74, -1.04], ["B", -0.17, 1.38, -2.85], ["Al", -0.14, -3.2, -0.12], ["Al", -0.14, -1.7, -2.76]], "-2": [["N", 0.44, -0.66, 1.94], ["N", 0.37, 1.36, -1.55], ["N", -2.22, -0.4, -0.22], ["N", 0.56, -2.01, -1.2], ["Al", -0.15, 1.1, 2.35], ["Al", -0.16, 2.64, -0.24], ["Al", 2.2, 1.12, -1.17], ["Al", 2.29, -0.44, 1.56], ["N", 2.88, -0.37, -0.22], ["Al", -2.51, 1.14, -1.14], ["Al", -2.56, -0.39, 1.56], ["B", -0.17, -1.94, 2.5], ["B", -0.19, 1.2, -2.95], ["Al", 2.36, -1.92, -1.13], ["N", 0.39, 2.85, 1.63], ["N", -2.0, 1.14, 2.42]], "-3": [["N", 0.3, 1.3, -1.62], ["N", 0.37, -0.74, 1.93], ["N", 0.48, -2.06, -1.22], ["Al", -0.21, 1.03, 2.28], ["Al", -0.22, 2.52, -0.26], ["Al", 2.11, 0.99, -1.15], ["N", -2.55, -0.53, -0.26], ["Al", 2.19, -0.49, 1.46], ["N", 2.94, -0.49, -0.27], ["Al", -2.58, 1.04, -1.17], ["Al", -2.64, -0.46, 1.53], ["B", -0.26, -2.01, 2.46], ["B", -0.28, 1.11, -2.99], ["Al", 2.31, -1.98, -1.15], ["N", 0.3, 2.82, 1.63], ["N", -2.07, 1.06, 2.39]]}}}, "notes": {"on all the methods": ["Charges from +5 to −3 were calculated, in a supercell of 96 atoms whose images lie 9.8 Å apart. There, at one mean-value k-point, away from Γ, VASP relaxed 218 defect structures with PBEsol, and then, with r²SCAN, the best at each charge that the defect held. A relaxation stops, often at its first step in the second functional, once it is predicted to gain under 4 meV more in the first or 8 meV in the second (16 after its first step), and that gain is counted. One that runs out of steps may have up to 50 meV left. The size correction (after Kumagai and Oba) uses a static permittivity of 8.9 to 9.6 by axis. Of the structures in PBEsol, 56 began from random distortions on the reported site, at charges of +4, +3, +2, +1, 0, −1, −2 and −3, and twelve of these came to no usable end. Where PBEsol left other forms near the best there, the lowest few were relaxed in r²SCAN too. Last, eight in PBEsol began from the best structure of a nearby charge. That stage found no clearly lower state that is counted. Each of three sites of Al had its own search through the charges. The numbers here are for the site Al5, on which the defect costs least in r²SCAN, to within 0.05 eV, at a charge of 0. Of the five sites that Al has, only three were calculated.", "The levels on the other sites are only for information, and are from r²SCAN's energies in the first supercell, counted from HSE06's valence-band top.", "Only the nearest neighbours are listed, so longer bonds may be left out.", "An element's sites are numbered in the order in which the structure lists them.", "Every value leaves out spin–orbit coupling, which in r²SCAN hardly changes the host's gap.", "The host was relaxed with its symmetry kept. On a coarser k-mesh that both codes took, VASP's gap with the supercell's PAW files differs from our DFT code's in HSE06 by −0.005 eV (−0.1%), and in DD-RSH-CAM by −0.019 eV (−0.3%).", "DD-RSH-CAM's share of exact exchange comes from the electronic permittivity in r²SCAN, and wasn't made self-consistent. Fitted to the screening in the random-phase approximation on r²SCAN's bands, its inverse range is 1.45 Å⁻¹.", "The search can still miss a lower structure. In 91 settled defects of a random sample, twelve further random starting structures at each charge that they held lowered the least energy at some Fermi level by over 0.1 eV in 11, in r²SCAN's first supercell. The median of those falls was 0.4 eV (17% of the gap), and the largest 1.9 eV. Counting unstable charges too, 27 of 424 states fell by over 0.1 eV. This record's values include no such further random structures.", "To scale any error here, 0.1 eV is 2% of this crystal's gap in HSE06. The tests and other runs of ours that the methods' notes cite mostly used earlier builds of the programs."], "on r²SCAN": ["Aligned by the mean electrostatic potential, HSE06's valence-band top lies 0.65 eV below r²SCAN's, and its conduction-band bottom 0.08 eV above r²SCAN's, whose gap is 4.35 eV with the supercell's settings. Unless it is said below, a deep level stays put while those edges move, so its depth changes by that edge's shift.", "With r²SCAN, VASP also relaxed the states that are stable or nearly so in a larger supercell, of 240 atoms whose images lie 14.4 Å apart, and corrected them likewise. That changed their energies by −0.16 eV at +4, −0.19 eV at +3, −0.19 eV at +2, −0.04 eV at +1, −0.04 eV at 0, −0.02 eV at −1, −0.03 eV at −2 and −0.07 eV at −3. The results include those changes, while the structures and the relaxation that follows a capture are the first cell's. Any other charge takes the change of the nearest one that was repeated. Counting from the valence-band top, the first cell alone gave (+3/+2) at 0.98 eV; (+2/+1) at 1.06 eV; (+1/0) at 1.42 eV; (0/−1) at 2.50 eV; (−1/−2) at 3.17 eV; (−2/−3) at 3.78 eV. A still larger cell might move (+2/+1) by up to as much again, either way.", "At a charge of −1, with two unpaired electrons and 55% of the atoms' spin on one Pd, it has 4 N at 2.10 to 2.21 Å, where Al had 4 N at 1.85 to 1.93 Å, and lies 0.3 Å off the site. At a charge of −2, with one unpaired electron and 58% of the atoms' spin on one Pd, it has 4 N at 2.09 to 2.41 Å, where Al had 4 N at 1.85 to 1.93 Å, and lies 0.5 Å off the site. At a charge of 0, with one unpaired electron and 76% of the atoms' spin on one Pd and one N, it has 4 N at 2.06 to 2.19 Å, where Al had 4 N at 1.85 to 1.93 Å, and lies 0.3 Å off the site. At a charge of +1, it has 4 N at 2.03 to 2.07 Å, where Al had 4 N at 1.85 to 1.93 Å, and lies 0.3 Å off the site. At a charge of −3, it has 3 N at 2.10 to 2.44 Å and 2 Al at 2.51 to 2.55 Å, where Al had 4 N at 1.85 to 1.93 Å (of which 1 N is now 2.61 Å away), and lies 0.6 Å off the site.", "At a charge of +5 it or the atoms near it can rearrange, but the best such structure that was found misses being stable by 0.80 eV where it comes nearest: it has 4 N at 2.00 to 2.35 Å, where Al had 4 N at 1.85 to 1.93 Å (of which 1 N is now 2.75 Å away), and lies 0.4 Å off the site, and 2 N atoms have moved 1.1 to 1.5 Å off their sites, and two N have formed a bond of 1.32 Å.", "These energies put the crystal 135 meV per atom above its competing phases of other formulas, so it is taken as level with them, which narrows the chemical potentials' range or fixes them.", "At a charge of 0 the defect can capture an electron from the conduction-band bottom, which frees 2.57 eV. The atoms then move, by 1.2 amu^½ Å in mass-weighted distance, and give 0.66 eV to phonons, so the emission peaks at 1.91 eV. Of that relaxation, 0.23 eV is the correction for the cell's size, mostly for the ions' polarisation beyond it. The motion and its forces are only those within the cell. By the forces that set off that motion, the phonons' mean energy is 82 meV, and so the Huang–Rhys factor is 8.0. That makes the band 0.55 eV wide at half its height in the cold, and 0.57 eV at 300 K. The two states' parabolas cross 1.4 eV up, which is the classical barrier to capture without light. Any error in HSE06's gap passes into these energies. Stiff modes rule the phonons' mean energy, so the Huang–Rhys factor is a lower bound. This isn't the light of a transition within Pd's own d or f shells, which wasn't calculated. The electron is taken from its band's edge, though by this method it first traps itself in this crystal, by perhaps 0.32 eV, which would lower the zero-phonon line by as much. In our tests of an earlier version of this method in GaN, emission peaks were 0.15 to 0.9 eV too low, or 4 to 26% of its gap.", "At a charge of +3 at least one starting structure didn't settle, or moved atoms too far out for this cell, and is left out. Where Pd has a partly filled d or f shell, its levels are less sure, since r²SCAN misplaces such a shell. The spin isn't settled, since in the first supercell, with no unpaired electrons the charge of −1 lies only about 0.04 eV higher than with two.", "N₂ is taken as no richer than at 1000 K and 1 bar, and all else is at 0 K. With the Fermi level less than 0.41 eV below the conduction-band bottom its energy is below zero, so it would form until it had pushed the Fermi level back. No growth is in equilibrium with so unstable a crystal. ", "The size correction reaches 4.1 eV in the first supercell, so the energy at a charge of +5, +4 and −3 is less sure. The charges +2 and +1 are stable by 0.11 eV at most, which is within this method's error, so they may not all be stable. Its structure at a charge of +3 and +2 isn't described here, and may differ by bonds that are broken or made. HSE06 often makes so wide a gap too narrow, by a few tenths of an eV or, in the widest, by over 2 eV, so levels may lie further from one edge or both than is given, and one just inside the true gap may be missed. The edges' error also passes into the formation energies of charged states, and of those with a shallow or localised carrier.", "The chemical potentials rest on energies at 0 K in r²SCAN, by our DFT code, of the elements, the host and any competing phases, each relaxed within its symmetry and searched for lower magnetic states in small cells. Those phases were picked from lists of known and predicted crystals by earlier calculations and learned potentials' estimates, so one may have been missed. Unmeasured cells that seem to be only the host with a little of the guest weren't counted.", "The potentials depend on a compound of which our lists have no measured structure. If it isn't really so stable, the defect would usually cost less."], "on HSE06": ["Our DFT code then relaxed the perfect cell and twelve of the defect's structures in HSE06, on the same lattice. The perfect cell's atoms moved by up to 0.01 Å, which gained 0.01 eV, and the defect's structures were given the same moves beforehand. The valence-band top and the gap of 5.04 eV are HSE06's by our DFT code for the crystal's own cell, whose atoms were relaxed likewise, but on a k-mesh and with its symmetry kept. That narrowed the gap by 0.04 eV.", "At each structure's end our DFT code searched for a lower electronic state, with the net spin free. The atoms were held in that search, so it can miss a state that is lower only once they have moved. For the states that count it found none more than 0.03 eV lower.", "With r²SCAN, VASP also relaxed the states that are stable or nearly so in a larger supercell, of 240 atoms whose images lie 14.4 Å apart, and corrected them likewise. That changed their energies by −0.16 eV at +4, −0.19 eV at +3, −0.19 eV at +2, −0.04 eV at +1, −0.04 eV at 0, −0.02 eV at −1, −0.03 eV at −2 and −0.07 eV at −3. HSE06 wasn't run in that cell, and its energies at those charges are given the same changes. A still larger cell might move a level by up to as much again, either way. Any other charge takes the change of the nearest one that was repeated.", "As the Fermi level rises through the gap, the defect's charge goes from +3 to +2, then 0, then −1, then −2, then −3. (+3/+2) lies 0.70 eV above the valence-band top and 4.35 eV below the conduction-band bottom. (+2/0) lies 1.28 eV above the valence-band top and 3.76 eV below the conduction-band bottom. It takes more than one electron at once (negative U), and there the charge +1 lies 0.15 eV higher. (0/−1) lies 2.26 eV above the valence-band top and 2.78 eV below the conduction-band bottom. (−1/−2) lies 2.98 eV above the valence-band top and 2.07 eV below the conduction-band bottom. (−2/−3) lies 3.62 eV above the valence-band top and 1.42 eV below the conduction-band bottom.", "Counting from the valence-band top, the study from r²SCAN's energies, in HSE06's gap of 5.08 eV on r²SCAN's structure, has (+3/+2) at 0.99 eV; (+2/+1) at 1.21 eV; (+1/0) at 1.43 eV; (0/−1) at 2.51 eV; (−1/−2) at 3.15 eV; (−2/−3) at 3.74 eV.", "At a charge of −1, with two unpaired electrons and 50% of the atoms' spin on one Pd, it has 4 N at 2.10 to 2.18 Å, where Al had 4 N at 1.85 to 1.93 Å, and lies 0.3 Å off the site. At a charge of 0, with one unpaired electron and 68% of the atoms' spin on one Pd and one N, it has 4 N at 2.03 to 2.16 Å, where Al had 4 N at 1.85 to 1.93 Å, and lies 0.3 Å off the site. At a charge of −2, with one unpaired electron and 52% of the atoms' spin on one Pd, it has 4 N at 2.09 to 2.38 Å, where Al had 4 N at 1.85 to 1.93 Å, and lies 0.5 Å off the site. At a charge of −3, it has 3 N at 2.08 to 2.43 Å and 1 Al at 2.53 Å, where Al had 4 N at 1.85 to 1.93 Å (of which 1 N is now 2.60 Å away), and lies 0.6 Å off the site. At a charge of +2, with one unpaired electron and 68% of the atoms' spin on one Pd and one N, it has 5 N at 2.07 to 2.46 Å, where Al had 4 N at 1.85 to 1.93 Å, and lies 0.3 Å off the site, and 2 N atoms have moved 1.0 to 1.2 Å off their sites, and two N have formed a bond of 1.58 Å.", "The defect's own relaxation in HSE06 gained 0.15 eV at +5, 0.05 eV at +4, 0.04 eV at +3, 0.04 eV at +2, 0.04 eV at +1, 0.03 eV at 0, 0.02 eV at −1, 0.02 eV at −2 and 0.02 eV at −3.", "At a charge of 0 the defect can capture an electron from the conduction-band bottom, which frees 2.78 eV. The atoms then move, by 1.4 amu^½ Å in mass-weighted distance, and give 0.73 eV to phonons, so the emission peaks at 2.05 eV. Of that relaxation, 0.23 eV is the correction for the cell's size, mostly for the ions' polarisation beyond it. The motion and its forces are only those within the cell. By the forces that set off that motion, the phonons' mean energy is 82 meV, and so the Huang–Rhys factor is 9.0. That makes the band 0.58 eV wide at half its height in the cold, and 0.60 eV at 300 K. The two states' parabolas cross 1.4 eV up, which is the classical barrier to capture without light. Any error in HSE06's gap passes into these energies. Stiff modes rule the phonons' mean energy, so the Huang–Rhys factor is a lower bound. This isn't the light of a transition within Pd's own d or f shells, which wasn't calculated. This hybrid's light, as it's calculated here, wasn't checked against measurement.", "At a charge of +3 at least one starting structure didn't settle, or moved atoms too far out for this cell, and is left out. Where Pd has a partly filled d or f shell, its levels are less sure, since its starting structures and spins come from semilocal functionals, and a hybrid too can misplace such a shell.", "HSE06 often makes so wide a gap too narrow, by a few tenths of an eV or, in the widest, by over 2 eV, so levels may lie further from one edge or both than is given, and one just inside the true gap may be missed."], "on DD-RSH-CAM": ["Our DFT code then relaxed the perfect cell and 13 of the defect's structures in DD-RSH-CAM, on the same lattice. The perfect cell's atoms hardly moved. The valence-band top and the gap of 5.89 eV are DD-RSH-CAM's by our DFT code for the crystal's own cell, whose atoms were relaxed likewise, but on a k-mesh and with its symmetry kept. That hardly changed the gap. DD-RSH-CAM's share of exact exchange falls from 100% at short range to 23% at long range, which is the inverse of the crystal's electronic permittivity, and is half way between at 0.3 Å.", "At each structure's end our DFT code searched for a lower electronic state, with the net spin free. The atoms were held in that search, so it can miss a state that is lower only once they have moved. For the states that count it found none more than 0.03 eV lower.", "At a charge of +1 the defect was also relaxed from this hybrid's state at a charge of 0, with a further hole put on another N nearby, which gave no clearly lower state with that hole trapped.", "With r²SCAN, VASP also relaxed the states that are stable or nearly so in a larger supercell, of 240 atoms whose images lie 14.4 Å apart, and corrected them likewise. That changed their energies by −0.16 eV at +4, −0.19 eV at +3, −0.19 eV at +2, −0.04 eV at +1, −0.04 eV at 0, −0.02 eV at −1, −0.03 eV at −2 and −0.07 eV at −3. DD-RSH-CAM wasn't run in that cell, and its energies at those charges are given the same changes. A still larger cell might move a level by up to as much again, either way. Any other charge takes the change of the nearest one that was repeated.", "As the Fermi level rises through the gap, the defect's charge goes from +4 to +3, then +2, then 0, then −1, then −2, then −3. (+4/+3) lies 0.39 eV above the valence-band top and 5.51 eV below the conduction-band bottom. (+3/+2) lies 1.04 eV above the valence-band top and 4.86 eV below the conduction-band bottom. (+2/0) lies 2.00 eV above the valence-band top and 3.89 eV below the conduction-band bottom. It takes more than one electron at once (negative U), and there the charge +1 lies 0.46 eV higher. (0/−1) lies 2.59 eV above the valence-band top and 3.31 eV below the conduction-band bottom. (−1/−2) lies 3.62 eV above the valence-band top and 2.27 eV below the conduction-band bottom. (−2/−3) lies 4.31 eV above the valence-band top and 1.59 eV below the conduction-band bottom.", "Counting from the valence-band top, the study from r²SCAN's energies, in HSE06's gap of 5.1 eV, has (+3/+2) at 0.99 eV; (+2/+1) at 1.21 eV; (+1/0) at 1.43 eV; (0/−1) at 2.51 eV; (−1/−2) at 3.15 eV; (−2/−3) at 3.74 eV. That puts (+3/+2) 4.10 eV, (+2/+1) 3.88 eV, (+1/0) 3.66 eV, (0/−1) 2.57 eV, (−1/−2) 1.93 eV and (−2/−3) 1.34 eV below HSE06's conduction-band bottom.", "At a charge of −1, with two unpaired electrons and 57% of the atoms' spin on one Pd, it has 4 N at 2.12 to 2.17 Å, where Al had 4 N at 1.85 to 1.93 Å. At a charge of 0, with one unpaired electron and 73% of the atoms' spin on one Pd and one N, it has 4 N at 2.03 to 2.17 Å, where Al had 4 N at 1.85 to 1.93 Å, and lies 0.3 Å off the site. At a charge of −2, with one unpaired electron and 64% of the atoms' spin on one Pd, it has 4 N at 2.10 to 2.39 Å, where Al had 4 N at 1.85 to 1.93 Å, and lies 0.4 Å off the site. At a charge of −3, it has 3 N at 2.08 to 2.46 Å and 1 Al at 2.53 Å, where Al had 4 N at 1.85 to 1.93 Å (of which 1 N is now 2.64 Å away), and lies 0.6 Å off the site. At a charge of +2, with one unpaired electron and 70% of the atoms' spin on one Pd and one N, it has 5 N at 2.05 to 2.46 Å, where Al had 4 N at 1.85 to 1.93 Å, and lies 0.3 Å off the site, and 2 N atoms have moved 1.0 to 1.2 Å off their sites, and two N have formed a bond of 1.59 Å.", "At a charge of +5 it can rearrange, but the best such structure that was found misses being stable by 0.22 eV where it comes nearest: it has 4 N at 1.98 to 2.34 Å, where Al had 4 N at 1.85 to 1.93 Å (of which 1 N is now 2.85 Å away), and lies 0.4 Å off the site, and one N atom has moved 1.6 Å off its site, and two N have formed a bond of 1.24 Å.", "The defect's own relaxation in DD-RSH-CAM gained 0.27 eV at +5, 0.08 eV at +4, 0.06 eV at +3, 0.05 eV at +2, 0.06 eV at +1, 0.03 eV at 0, 0.06 eV at −1, 0.05 eV at −2 and 0.03 eV at −3.", "At a charge of 0 the defect can capture an electron from the conduction-band bottom, which frees 3.31 eV. The atoms then move, by 1.6 amu^½ Å in mass-weighted distance, and give 0.79 eV to phonons, so the emission peaks at 2.52 eV. Of that relaxation, 0.23 eV is the correction for the cell's size, mostly for the ions' polarisation beyond it. The motion and its forces are only those within the cell. By the forces that set off that motion, the phonons' mean energy is 82 meV, and so the Huang–Rhys factor is 9.5. That makes the band 0.60 eV wide at half its height in the cold, and 0.62 eV at 300 K. The two states' parabolas cross 2.0 eV up, which is the classical barrier to capture without light. Any error in DD-RSH-CAM's gap passes into these energies. Stiff modes rule the phonons' mean energy, so the Huang–Rhys factor is a lower bound. This isn't the light of a transition within Pd's own d or f shells, which wasn't calculated. This hybrid's light, as it's calculated here, wasn't checked against measurement.", "At a charge of +3 at least one starting structure didn't settle, or moved atoms too far out for this cell, and is left out. Where Pd has a partly filled d or f shell, its levels are less sure, since its starting structures and spins come from semilocal functionals, and a hybrid too can misplace such a shell.", "The search can miss holes that are trapped on separate anions, and the hybrid was given a further start for them only where its notes say so, on one choice of atoms. So a state with several holes may lie lower than any here, by some tenths of an eV or more, which would move or add levels on the valence band's side.", "A further hole began with its spin parallel to the others. "]}, "run_times": ["HSE06 single point, with a search for lower states, in our DFT code, 2 runs (96 atoms): 156 to 720 s each on 8 vCPUs (AMD EPYC, Intel Xeon).", "HSE06 relaxation, with a search for lower states, in our DFT code, 13 runs (96 atoms): 151 to 2,252 s each on 8 vCPUs (AMD EPYC, Intel Xeon).", "HSE06 band edges of the host in our DFT code (16 atoms): 18 s on 16 vCPUs (AMD EPYC).", "HSE06 relaxation of the host's own cell in our DFT code (16 atoms): 50 s on 8 vCPUs (AMD EPYC).", "HSE06 band edges of the host in our DFT code (16 atoms): 128 s on 8 vCPUs (Intel Xeon).", "DD-RSH-CAM single point, with a search for lower states, in our DFT code, 2 runs (96 atoms): 243 to 1,718 s each on 8 vCPUs (AMD EPYC, Intel Xeon).", "DD-RSH-CAM relaxation, with a search for lower states, in our DFT code, 14 runs (96 atoms): 151 to 8,936 s each on 8 vCPUs (AMD EPYC, Intel Xeon).", "DD-RSH-CAM band edges of the host in our DFT code (16 atoms): 27 s on 16 vCPUs (AMD EPYC).", "DD-RSH-CAM relaxation of the host's own cell in our DFT code (16 atoms): 93 s on 8 vCPUs (AMD EPYC).", "DD-RSH-CAM band edges of the host in our DFT code (16 atoms): 83 s on 8 vCPUs (AMD EPYC).", "HSE06 single point of a reference in our DFT code, 2 runs (1 atoms): 12 to 34 s each on 8 vCPUs (AMD EPYC, Intel Xeon).", "r²SCAN single point, with a search for lower states, in our DFT code, 8 runs (96 atoms): 30 to 315 s each on 8 vCPUs (AMD EPYC, Intel Xeon).", "r²SCAN single point of a reference in our DFT code, 2 runs (1 atoms): 3 s each on 8 vCPUs (AMD EPYC).", "G₀W₀ of the host in our DFT code (16 atoms): 20 s on 16 vCPUs (AMD EPYC).", "G₀W₀ of a doped supercell in our DFT code, 3 runs (96 atoms): 111 to 183 s each on 16 vCPUs (Intel Xeon)."]}